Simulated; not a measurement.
{"formula": "Cs2SrV4O12", "space_group": "P4/mmm", "property": "band gap under pressure", "method": {"name": "r²SCAN, from cells of slightly less and more volume with the shape and atoms relaxed, at 0 K", "program": "dft", "known_error": "In our tests of r²SCAN on nine mostly stiff crystals without moments, the gap's dE/d ln V was on average 1.0 eV from the measured one and its dE/dP 7 meV per GPa, though a soft crystal's error per GPa can be many times that."}, "notes": ["The remaining notes are on the crystal's structure and ground state.", "In a chromate or an alkali metal's vanadate, the gap in r²SCAN can be too wide, as four were by 15 to 23% in our tests."], "caution": "Some of these results are doubtful; see the notes after them.", "structure": {"cell": {"a": 7.922, "c": 5.612}, "sites": [["Cs", "2e", 0, 0.5, 0.5], ["Sr", "1b", 0, 0, 0.5], ["V", "4j", 0.2773, 0.2773, 0], ["O", "4n", 0.2371, 0.5, 0], ["O", "8r", 0.1938, 0.1938, 0.2402]], "relaxed_in": "r²SCAN", "starting_structure": "a measured one from the Crystallography Open Database"}, "values": {"gap_slope_with_pressure_meV_per_GPa": 10.3, "gap_slope_with_log_volume_eV": -0.54, "least_direct_gap_slope_with_log_volume_eV": -0.54, "hydrostatic_bulk_modulus_GPa": 52.8}, "ground_state": {"method": "r²SCAN", "program": "dft", "energy_above_hull_meV_per_atom": 0, "band_gap_eV": 3.03, "magnetic_order": "none"}, "notes_on_the_results": {"notes": ["With 2% less and more volume (steps of 0.02 in ln V), and the shape and atoms relaxed, the pressure changes by +1.12 and −0.99 GPa, which is a bulk modulus of 52.8 GPa. Each 1% of volume changes a by 0.30% and c by 0.40%.", "The r²SCAN gap changes by +11 meV when squeezed and by −10 meV when stretched, so dE/d ln V is −0.54 eV and dE/dP is 10.3 meV per GPa.", "The gap stays direct, so the least direct gap has nearly the same slope.", "A slope of under 1 eV in the volume is within the method's error, so even its sign is unsure."]}, "run_times": {"this_property": ["r²SCAN relaxation in a fixed cell, 5 runs (19 atoms, 175 k-points): from 11 s (1 step) to 24 s (5 steps) on 16 vCPUs (AMD EPYC), summing to 81 s.", "r²SCAN single point with band energies (19 atoms, 24 k-points, bands at 35 k-points): 6 s on 16 vCPUs (AMD EPYC).", "r²SCAN single point with band energies, 2 runs (19 atoms, 24 k-points, bands at 22 k-points): 12 s each on 4 vCPUs (AMD EPYC).", "Together these used 25 vCPU-minutes."]}}